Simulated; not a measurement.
{"formula": "Pa2PuO6", "space_group": "P-3m1", "property": "relaxed structure and formation energy", "method": {"name": "r²SCAN", "program": "dft", "known_error": "On compounds of Pa to Cm in our tests, with or without rVV10, it missed over 50 measured formation enthalpies by 0.07 to 0.08 eV per atom and 147 volumes by 2.2% on average."}, "notes": ["A learned potential took the relaxation's first steps, and DFT finished it. No distortion of lower symmetry was looked for, except any that an order of spins or orbitals brings, so the crystal may be unstable against one.", "The values with spin–orbit coupling rest on a further run, with no atom moved and the spins started along c. All the others leave it out. With Pa to Cm we haven't tested the coupling's effect on the formation energy against measurement, and it can differ much between functionals and between programs.", "The hull is built from a list of measured and predicted phases of these elements, in the same method. Most of those were relaxed by a learned potential and then loosely by DFT, which in a few left the potential's cell as it was.", "In our tests the cohesive energies of Th to Cm missed by up to 1 eV per atom.", "The density takes Pu's mass number as 244.", "The states at the Fermi level are averaged over about 0.1 eV.", "A label such as O1 counts that element's sites, in the structure's order.", "Our list of phases has no other structure of this formula, so none was compared.", "Few compounds of Pa have been made, so a missing competing phase is likelier than usual.", "A partly filled 5f shell has several states in r²SCAN, and a calculation can end in one that is up to 0.1 eV per atom above the lowest, with another gap and another ranking of the magnetic orders.", "The moments on protactinium and plutonium are the spins alone, without the orbital moment, which opposes the spin and is usually as large or larger. The real moments on protactinium and plutonium, and their order, may be quite different, or they may vanish. With five 5f electrons plutonium's real moment is about 1 μB at most, and with six it is zero, so a larger spin here doesn't mean a larger real moment.", "Protactinium and plutonium have no stable isotopes, so this crystal is radioactive.", "r²SCAN can give a metal moments that are too large, or that the real one lacks, and can choose the wrong order."], "caution": "Some of these results are doubtful; see the notes after them.", "values": {"formation_energy_eV_per_atom": -3.865, "energy_above_hull_meV_per_atom": 3, "cohesive_energy_eV_per_atom": 7.54, "band_gap_eV": 0.0, "states_at_fermi_level_per_eV_per_atom": 0.39, "unenhanced_sommerfeld_coefficient_mJ_per_K2_per_mol_of_atoms": 0.92, "density_g_per_cm3": 10.88, "volume_Å3_per_atom": 13.61, "magnetic_order": "ferromagnetic", "kind_of_order_is_decided_in_this_method": false, "net_moment_μB_per_formula_unit": 6.0, "formation_energy_with_spin_orbit_eV_per_atom": -3.874, "band_gap_with_spin_orbit_eV": 0.0, "states_at_fermi_level_with_spin_orbit_per_eV_per_atom": 0.42, "dimensions_of_bonding": 3, "is_polar": false, "nearest_neighbours_Å": {"Pa–O": 2.18, "Pu–O": 2.42}, "neighbours": {"Pa": "8 O at 2.18 to 2.39 Å [PaO₈ cube]", "Pu": "8 O (6 at 2.42 and 2 at 2.49 Å) [PuO₈ cube]", "O1": "3 Pa at 2.33 Å and 1 Pu at 2.49 Å", "O2": "1 Pa at 2.18 Å and 3 Pu at 2.42 Å", "O3": "4 Pa (1 at 2.35 and 3 at 2.39 Å)"}, "shortest_distances_of_other_pairs_Å": {"Pa–Pu": 3.83, "Pa–Pa": 3.88, "Pu–Pu": 3.88}, "lowest_mixture_of_other_formulas": [{"formula": "Pa3PuO8", "space_group": "Pm-3m", "share_of_atoms": 0.667, "formation_energy_eV_per_atom": -3.871, "structure_is_from": "Alexandria"}, {"formula": "PaPuO4", "space_group": "P4/mmm", "share_of_atoms": 0.333, "formation_energy_eV_per_atom": -3.861, "structure_is_from": "the Materials Project"}], "energy_above_that_mixture_meV_per_atom": 3}, "structure": {"cell": {"a": 3.884, "c": 9.375}, "sites": [["Pa", "2d", "1/3", "2/3", 0.3312], ["Pu", "1a", 0, 0, 0], ["O", "2c", 0, 0, 0.2652], ["O", "2d", "1/3", "2/3", 0.0983], ["O", "2d", "1/3", "2/3", 0.5819]], "relaxed_in": "r²SCAN", "before_relaxation": {"source": "a calculated one from the Alexandria database", "space_group": "P-3m1", "cell": {"a": 3.89, "c": 9.377}, "sites": [["Pa", "2d", "1/3", "2/3", 0.3301], ["Pu", "1a", 0, 0, 0], ["O", "2c", 0, 0, 0.2642], ["O", "2d", "1/3", "2/3", 0.0964], ["O", "2d", "1/3", "2/3", 0.5826]]}}, "notes_on_the_results": {"notes": ["Through its 8 O, Pa shares edges with 9 Pa and 3 Pu. Through its 8 O, Pu shares edges with 6 Pa and 6 Pu.", "The formation energy is relative to tetragonal Pa, distorted δ-Pu (not its usual form, antiferromagnetic in r²SCAN, unlike the real metal) and O₂ molecules.", "The magnetic order is undecided, since the lowest states are too close to rank with confidence.", "A distortion to a lower symmetry strains the crystal by up to 0.4%, which is averaged out in the structure that is given.", "r²SCAN puts the filled 5f levels of protactinium and plutonium too high and the empty ones too low, which can close a gap, and then makes its magnetic order unreliable. Such salts are usually insulators, so the real crystal may well have a gap."]}, "run_times": {"relaxation_and_ground_state": ["The learned potential PET-OMat, first guess at the structure, which DFT may not use (9 atoms): 7 s on 4 vCPUs (AMD EPYC).", "r²SCAN single point, 12 runs (spin-polarised): from 33 s (9 atoms, 72 k-points) to 1.7 min (18 atoms, 128 k-points, light settings) on 4 vCPUs (Intel Xeon), summing to 13 min.", "r²SCAN single point, 19 runs (spin-polarised): from 17 s (18 atoms, 96 k-points, light settings) to 11 min (36 atoms, 64 k-points, light settings) on 16 vCPUs, summing to 58 min.", "r²SCAN relaxation, 7 runs (spin-polarised): from 81 s (9 atoms, 400 k-points, 6 steps) to 10 min (18 atoms, 144 k-points, 10 steps) on 16 vCPUs (Intel Xeon), summing to 36 min.", "r²SCAN relaxation, 2 runs (18 atoms, spin-polarised): 58 min (160 k-points, 15 steps) and 2.4 h (576 k-points, 12 steps) on 32 vCPUs (Intel Xeon).", "r²SCAN relaxation, with its SCF unconverged, 2 runs (18 atoms, spin-polarised): 6.6 min (160 k-points) and 26 min (576 k-points) on 16 vCPUs (Intel Xeon).", "r²SCAN single point with band energies, 2 runs (9 atoms, 845 k-points, spin-polarised): 1.9 min (bands at 64 k-points) and 3.3 min (bands at 496 k-points) on 16 vCPUs (Intel Xeon).", "r²SCAN single point with density of states (9 atoms, 144 k-points, 1,152-point k-mesh for the density of states, spin-polarised): 67 s on 16 vCPUs (Intel Xeon).", "r²SCAN+SOC single point with density of states (9 atoms, 144 k-points, 1,152-point k-mesh for the density of states): 8.0 min on 16 vCPUs (Intel Xeon).", "Together these used 145 vCPU-hours."]}}